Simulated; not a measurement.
{"material": "amorphous Sn₅₁Ga₄₉ oxide", "nominal_atomic_percent": {"Ga": 17.79, "O": 63.7, "Sn": 18.51}, "how_its_cells_were_made": "The learned potential PET-MAD-S 1.6 cooled 6 melts of about 101 atoms (starting temperature 3200 to 3600 K) at 70 to 230 K/ps, with its pressure corrected to DFT's, to 45% of their starting temperature, and then to 300 K in a few ps. VASP, in r²SCAN+rVV10 without spin, then relaxed each glass's atoms and volume at 0 K. Springs kept the hot anions from pairing. So fast a quench leaves more disorder than a real glass has, and the composition may really crystallise or unmix.", "cell": "Number 3 of 6. One cell's values scatter about the glass's.", "atoms_in_the_cell": {"Ga": 18, "O": 65, "Sn": 19}, "structure": {"method": "A learned potential's quench, last relaxed in r²SCAN+rVV10 by our DFT code.", "cubic_cell_side_angstrom": 10.753, "positions_angstrom": {"Ga": [[2.61, 5.16, 8.59], [10.37, 4.8, 7.29], [10.11, 8.95, 5.73], [7.2, 9.41, 4.81], [6.24, 3.68, 0.57], [9.69, 1.52, 10.42], [4.49, 10.01, 5.42], [4.52, 4.3, 4.49], [6.66, 1.99, 4.85], [8.47, 3.46, 2.88], [5.7, 6.96, 3.51], [0.29, 10.05, 0.96], [5.67, 5.88, 9.29], [1.56, 10.24, 4.23], [4.03, 2.19, 2.14], [0.94, 3.22, 1.99], [2.48, 10.52, 7.42], [9.69, 4.48, 9.89]], "O": [[6.6, 10.19, 0.12], [6.99, 6.53, 7.02], [4.4, 5.66, 3.16], [7.48, 4.49, 1.64], [3.43, 0.71, 8.77], [6.37, 4.2, 9.51], [6.08, 1.85, 0.72], [9.61, 5.74, 5.74], [10.42, 7.84, 7.41], [1.3, 1.34, 7.74], [1.79, 9.57, 5.98], [8.79, 9.08, 9.2], [3.2, 1.57, 0.38], [0.11, 3.29, 6.16], [5.33, 8.3, 2.22], [4.3, 5.95, 8.11], [7.81, 7.68, 0.92], [2.36, 2.53, 2.98], [9.94, 5.65, 0.48], [4.56, 9.1, 7.05], [3.45, 3.49, 5.87], [0.38, 0.25, 10.0], [5.15, 6.31, 0.29], [7.49, 6.49, 3.72], [2.35, 5.91, 10.27], [0.53, 2.53, 0.32], [7.86, 9.89, 3.14], [5.7, 8.26, 4.87], [10.27, 10.3, 7.03], [2.62, 7.44, 1.71], [9.52, 0.35, 1.29], [8.56, 3.03, 10.33], [9.59, 4.92, 3.08], [5.09, 2.7, 3.73], [6.1, 0.16, 4.99], [0.61, 7.67, 5.01], [4.17, 9.37, 0.04], [3.6, 0.77, 6.17], [10.17, 2.51, 2.87], [4.69, 0.33, 2.17], [0.36, 8.48, 10.75], [8.72, 1.19, 5.3], [4.44, 3.81, 1.14], [6.49, 7.54, 9.17], [1.65, 10.2, 2.16], [8.32, 8.63, 5.99], [0.89, 1.16, 4.88], [7.56, 3.61, 4.48], [1.36, 5.75, 7.41], [0.3, 3.8, 8.86], [3.28, 6.93, 5.71], [1.61, 4.81, 4.36], [1.59, 4.95, 1.74], [9.02, 1.46, 8.45], [10.47, 7.22, 2.48], [9.26, 5.8, 8.62], [5.61, 5.46, 5.38], [6.12, 2.67, 6.58], [10.44, 9.83, 4.03], [7.65, 1.7, 2.94], [8.41, 3.9, 7.13], [5.78, 1.57, 8.79], [3.34, 9.67, 3.98], [3.18, 3.38, 8.69], [1.92, 8.93, 8.39]], "Sn": [[7.67, 5.21, 5.61], [0.86, 6.72, 0.83], [8.6, 6.3, 1.97], [7.41, 2.73, 8.38], [1.73, 2.95, 4.98], [5.01, 7.18, 6.58], [10.19, 1.48, 6.73], [3.51, 9.29, 2.0], [9.43, 0.68, 3.45], [4.32, 2.2, 7.36], [0.11, 6.01, 4.13], [1.85, 2.04, 9.57], [6.04, 8.23, 0.27], [3.53, 5.6, 1.31], [1.75, 7.63, 6.71], [8.37, 7.54, 8.07], [6.7, 0.27, 1.93], [4.81, 0.55, 10.31], [10.71, 9.33, 8.82]]}}, "density": {"method": "The volume that VASP's r²SCAN+rVV10 gave after the learned potential's quench.", "known_error": "It was 4% from the measured density (root mean square) in 45 oxide glasses and dense films.", "g_per_cm3": 6.08}, "thermal_conductivity": {"method": "Calculated by the harmonic theory of Allen and Feldman, in r²SCAN+rVV10 without spin, by our plane-wave PAW DFT code. That relaxed the cell's atoms again at its volume, to 0.003 eV/Å, and found its force constants by perturbation theory, at 500 eV and Γ. They were interpolated to 4×4×4 wavevectors, with the long-ranged forces of the Born charges. A mode's diffusivity sums its couplings to the others by the heat flux, and we gave that sum's delta function a Gaussian's standard deviation of 1.1 meV, which is four spacings of the lower half of the modes. The modes have Bose–Einstein statistics, and the structure is frozen at every temperature. Anharmonicity, the long free paths of sound waves, any electrons' heat and a film's interfaces are left out.", "known_error": "It usually reads low, and it failed its check on films. For about 55 bulk oxide glasses at room temperature, it gave a median 0.8 of the measured value, and 0.65 to 1.1 for eight in ten. About a quarter of those were measured as diffusivities, which we multiplied by our own heat capacities. For 19 oxide and nitride films the median was 0.8 too, but that range was 0.5 to 1.6, and it predicted the changes between one laboratory's films no better than assuming none. In–Zn and In–Ga–Zn oxides read 0.45 to 0.75, and no oxide of Hf or Zr could be checked. Other temperatures are nearly unchecked, and the cold values can be much lower still, as Si₃N₄'s was at 100 K.", "at_300_k_w_per_m_k": 0.858, "along_x_y_and_z_at_300_k_w_per_m_k": [0.861, 0.845, 0.869], "by_temperature_w_per_m_k": {"100 K": 0.457, "150 K": 0.617, "200 K": 0.727, "250 K": 0.804, "300 K": 0.858, "400 K": 0.925, "500 K": 0.962, "600 K": 0.983}}, "dielectric_response": {"method": "Perturbation theory in r²SCAN+rVV10 by our DFT code, on a shifted 2×2×2 mesh, with the ions' part from the harmonic modes at Γ. One soft mode can dominate that part in a cell.", "known_error": "These weren't themselves checked against measurements. In 356 oxide cells both constants were a median 2% above those of a method in VASP, whose static constant erred by about 25% against measured oxides. That one was 1.6 to 1.8 times too high for five of nine films with much La or Zr, and only 0.4 to 0.6 of the four highest measured constants, those of Nb₂O₅, SrTa₂O₆, LaLuO₃ and a bismuth borate.", "electronic_dielectric_constant": 4.05, "static_dielectric_constant": 15.1, "mean_born_charges_e": {"Ga": 3.08, "O": -2.05, "Sn": 4.08}}, "notes_on_the_results": {"remarks": ["1 of the 6 melts showed Bragg peaks at first, and ended amorphous only when cooled again, faster."]}, "run_times": ["r²SCAN+rVV10 relaxation, perturbation theory with a field and Allen–Feldman sums in our DFT code (102 atoms): 678 s on 16 vCPUs (AMD EPYC)."]}